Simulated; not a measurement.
{"material": "amorphous B₀.₅Hf₀.₅O₁.₀₇N₀.₄₆ on GaN", "family": "amorphous insulators on GaN and silicon carbide", "design": {"channel": "GaN", "host": "Hf", "guest": "B", "share": 0.5, "nitrogen": 0.3}, "what": "band alignment of amorphous B₀.₅Hf₀.₅O₁.₀₇N₀.₄₆ on GaN(0001)", "method": "The line-up is the mean of 10 stacks in r²SCAN, and the insulator's edges are the median of 6 vibrating cells in dielectric-dependent PBE0. All were quenched with the learned potential PET-MAD. The channel's edges are HSE06's, with spin–orbit coupling. The code is our DFT code, but for the channel's lattice and spin–orbit shift and the permittivity, which are VASP's. The interfaces are abrupt, with no interlayer. A stack has a gap if r²SCAN gives it over 0.3 eV at its one k-point. The others are averaged in, and the barriers are unsound if they are the majority. The optical permittivity is from r²SCAN in VASP.", "check_against_measurements": {"summary": "Barriers for holes were compared with 18 photoemission values from three groups, mostly of simple oxides on GaN. A change of insulator within one group's values was 0.63 eV off, against 1.03 eV for predicting no change, but among the metal oxides alone it was hardly better than predicting no change. Barriers for electrons failed the same check (1.6 eV off, no better than no change), and oxynitrides, the interface's own dipole and the other properties are unchecked.", "properties": {"barrier for holes": {"bar": "missed, with an error in a change of 0.63 eV, where 0.5 was allowed and predicting no change gives 1.03", "least_change_taken_as_resolved": "0.65 eV"}}, "failed": {"barrier for electrons": "an error in a change of 1.63 eV, against a bar of 0.50 and 1.60 for predicting no change"}}, "known_limit": "Against 12 measured cases on GaN and SiC, ten of this method's conduction edges were within about 0.8 eV, as often high as low. MgO's was about 3 eV too low, and that of an oxide of Al and Ti 1.5 eV too high. So a change in the barrier for electrons between insulators was no better than predicting none.", "caveats": ["By our own rule, a cell is partly crystallised if its cations' strongest Bragg peak is over half a perfect crystal's. Glassy ones have 0.15 to 0.4 of it, and some lie between.", "The hybrid's gaps of these glasses can miss those of real films by about 2 eV either way. Silica's is 9.9 eV against a measured 8.9 (Afanas'ev and Stesmans, 2000), and MgO's barriers on GaN are 2.3 eV for holes and 0.1 for electrons, against a measured 1.2 and 2.8 (Supardan and colleagues, 2019)."], "against_photoemission": "This very pair wasn't compared. In the check's HfO₂ on GaN, the barrier for holes is 0.31 eV above the median of 2 series of measurements (whose values span 1.3 eV). Nitrogen moves the valence edge, and this design may miss by another amount.", "percent_of_stacks_with_a_gap": 100.0, "channel_gap_ev": 3.154, "values": {"electron_barrier_ev": 1.955, "hole_barrier_ev": 0.238, "insulator_gap_ev": 5.347, "density_g_cm3": 5.976, "optical_permittivity": 3.678}, "standard_errors_of_sampling": {"electron_barrier_ev": 0.138, "hole_barrier_ev": 0.114, "insulator_gap_ev": 0.05, "density_g_cm3": 0.084, "optical_permittivity": 0.049}, "partly_crystallised_but_counted_with_the_rest": {"stacks": "0 of 10", "cells_of_the_glass": "0 of 6"}, "definitions": "The barrier for holes is the channel's valence edge less the insulator's, and that for electrons is the insulator's conduction edge less the channel's. By our own rule, the glass's valence edge passes over one filled level for every 20 anions, which in oxides usually puts it 0.2 to 0.7 eV under the highest, and with nitrogen can put it further. Its conduction edge passes over up to as many empty levels that are spread over fewer than ten atoms.", "run_times": ["r²SCAN and HSE06 on the channel's crystal in our DFT code (4 atoms): 11 s on 16 vCPUs (Intel Xeon).", "melt, quench and vibrations of the glass with PET-MAD, 6 runs (116 atoms): 1,076 to 1,955 s each on 4 vCPUs (Intel Xeon).", "r²SCAN relaxation of the glass in our DFT code, 6 runs (116 atoms): 226 to 968 s each on 16 vCPUs (AMD EPYC, Intel Xeon).", "levels of the glass in our DFT code, once with HSE06 and twice with dielectric-dependent PBE0, 6 runs (116 atoms): 600 to 938 s each on 16 vCPUs (Intel Xeon).", "melt and quench of the insulator on the channel with PET-MAD, 10 runs (297 atoms): 911 to 1,652 s each on 16 vCPUs (Intel Xeon).", "r²SCAN relaxation of the stack in our DFT code, 10 runs (387 atoms): 538 to 1,316 s each on 16 vCPUs (AMD EPYC, Intel Xeon)."]}